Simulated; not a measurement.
{"material": "amorphous Si₀.₈La₀.₂O₁.₉ on GaN", "family": "amorphous insulators on GaN and silicon carbide", "design": {"channel": "GaN", "host": "Si", "guest": "La", "share": 0.2, "nitrogen": 0}, "what": "one periodic stack of amorphous Si₀.₈La₀.₂O₁.₉ and GaN(0001), with two interfaces", "formula": "Ga120La8H18N120O85Si32", "method": "Quenched from the melt with the learned potential PET-MAD, and partly relaxed in r²SCAN with the channel's inner planes held. The barriers use this stack's line-up, HSE06 edges for the channel, and dielectric-dependent PBE0 edges for the vibrating glass. The channel is two mirrored halves, whose backs are capped with hydrogen and face each other across a gap.", "check_against_measurements": {"summary": "Barriers for holes were compared with 18 photoemission values from three groups, mostly of simple oxides on GaN. A change of insulator within one group's values was 0.63 eV off, against 1.03 eV for predicting no change, but among the metal oxides alone it was hardly better than predicting no change. Barriers for electrons failed the same check (1.6 eV off, no better than no change), and oxynitrides, the interface's own dipole and the other properties are unchecked.", "properties": {"barrier for holes": {"bar": "missed, with an error in a change of 0.63 eV, where 0.5 was allowed and predicting no change gives 1.03", "least_change_taken_as_resolved": "0.65 eV"}}, "failed": {"barrier for electrons": "an error in a change of 1.63 eV, against a bar of 0.50 and 1.60 for predicting no change"}}, "known_limit": "Against 12 measured cases on GaN and SiC, ten of this method's conduction edges were within about 0.8 eV, as often high as low. MgO's was about 3 eV too low, and that of an oxide of Al and Ti 1.5 eV too high. So a change in the barrier for electrons between insulators was no better than predicting none.", "caveats": ["By our own rule, a cell is partly crystallised if its cations' strongest Bragg peak is over half a perfect crystal's. Glassy ones have 0.15 to 0.4 of it, and some lie between.", "The hybrid's gaps of these glasses can miss those of real films by about 2 eV either way. Silica's is 9.9 eV against a measured 8.9 (Afanas'ev and Stesmans, 2000), and MgO's barriers on GaN are 2.3 eV for holes and 0.1 for electrons, against a measured 1.2 and 2.8 (Supardan and colleagues, 2019)."], "against_photoemission": "This very pair wasn't compared. In the check's SiO₂ on GaN, the barrier for holes is within 0.1 eV of the median of 2 series of measurements (whose values span 1.2 eV). This design may miss by another amount.", "quench_ps": 13.8, "partly_crystallised": false, "strongest_bragg_peak_of_the_cations": 0.177, "barriers_ev": {"electrons": 3.251, "holes": 1.769}, "r2scan_gap_at_one_k_point_ev": 1.645, "largest_force_left_ev_angstrom": 0.114, "structure_from_learned_potential": {"lattice_angstrom": [[9.567, 5.524, 0.0], [-9.567, 5.524, 0.0], [0.0, 0.0, 47.997]], "sites_fractional": [["Ga", 0.996, 0.499, 0.5827], ["Ga", 0.1736, 0.8296, 0.5872], ["Ga", 0.9985, 0.9984, 0.5793], ["Ga", 0.1623, 0.3355, 0.5859], ["Ga", 0.3314, 0.6599, 0.5807], ["Ga", 0.3233, 0.1608, 0.5873], ["Ga", 0.4993, 0.4988, 0.5837], ["Ga", 0.6602, 0.8279, 0.5823], ["Ga", 0.507, 0.001, 0.584], ["Ga", 0.6595, 0.3273, 0.5863], ["Ga", 0.8289, 0.6654, 0.5857], ["Ga", 0.8328, 0.1688, 0.5839], ["N", 0.1661, 0.666, 0.5697], ["N", 0.3358, 0.9999, 0.5734], ["N", 0.1622, 0.1682, 0.5715], ["N", 0.3317, 0.4936, 0.57], ["N", 0.4962, 0.8295, 0.5699], ["N", 0.4916, 0.3262, 0.5727], ["N", 0.6658, 0.6658, 0.5697], ["N", 0.8294, 0.9959, 0.5714], ["N", 0.6691, 0.1697, 0.5703], ["N", 0.8254, 0.4975, 0.5723], ["N", 0.0042, 0.8317, 0.5734], ["N", 0.0002, 0.3352, 0.5701], ["Ga", 0.1663, 0.6669, 0.5298], ["Ga", 0.3336, 0.0, 0.5316], ["Ga", 0.1681, 0.169, 0.5303], ["Ga", 0.3332, 0.4985, 0.5299], ["Ga", 0.4993, 0.8331, 0.5296], ["Ga", 0.499, 0.3319, 0.5314], ["Ga", 0.6665, 0.6661, 0.5299], ["Ga", 0.8319, 0.9999, 0.5298], ["Ga", 0.6673, 0.168, 0.5303], ["Ga", 0.8314, 0.4989, 0.5311], ["Ga", 0.0008, 0.8312, 0.5308], ["Ga", 0.0009, 0.334, 0.5302], ["N", 0.0, 0.5, 0.5171], ["N", 0.1667, 0.8333, 0.5171], ["N", 0.0, 0.0, 0.5171], ["N", 0.1667, 0.3333, 0.5171], ["N", 0.3333, 0.6667, 0.5171], ["N", 0.3333, 0.1667, 0.5171], ["N", 0.5, 0.5, 0.5171], ["N", 0.6667, 0.8333, 0.5171], ["N", 0.5, 0.0, 0.5171], ["N", 0.6667, 0.3333, 0.5171], ["N", 0.8333, 0.6667, 0.5171], ["N", 0.8333, 0.1667, 0.5171], ["Ga", 0.0, 0.5, 0.4763], ["Ga", 0.1667, 0.8333, 0.4763], ["Ga", 0.0, 0.0, 0.4763], ["Ga", 0.1667, 0.3333, 0.4763], ["Ga", 0.3333, 0.6667, 0.4763], ["Ga", 0.3333, 0.1667, 0.4763], ["Ga", 0.5, 0.5, 0.4763], ["Ga", 0.6667, 0.8333, 0.4763], ["Ga", 0.5, 0.0, 0.4763], ["Ga", 0.6667, 0.3333, 0.4763], ["Ga", 0.8333, 0.6667, 0.4763], ["Ga", 0.8333, 0.1667, 0.4763], ["N", 0.1667, 0.6667, 0.463], ["N", 0.3333, 1.0, 0.463], ["N", 0.1667, 0.1667, 0.463], ["N", 0.3333, 0.5, 0.463], ["N", 0.5, 0.8333, 0.463], ["N", 0.5, 0.3333, 0.463], ["N", 0.6667, 0.6667, 0.463], ["N", 0.8333, 1.0, 0.463], ["N", 0.6667, 0.1667, 0.463], ["N", 0.8333, 0.5, 0.463], ["N", 0.0, 0.8333, 0.463], ["N", 1.0, 0.3333, 0.463], ["Ga", 0.1667, 0.6667, 0.4222], ["Ga", 0.3333, 1.0, 0.4222], ["Ga", 0.1667, 0.1667, 0.4222], ["Ga", 0.3333, 0.5, 0.4222], ["Ga", 0.5, 0.8333, 0.4222], ["Ga", 0.5, 0.3333, 0.4222], ["Ga", 0.6667, 0.6667, 0.4222], ["Ga", 0.8333, 1.0, 0.4222], ["Ga", 0.6667, 0.1667, 0.4222], ["Ga", 0.8333, 0.5, 0.4222], ["Ga", 0.0, 0.8333, 0.4222], ["Ga", 1.0, 0.3333, 0.4222], ["N", 0.0, 0.5, 0.4089], ["N", 0.1667, 0.8333, 0.4089], ["N", 0.0, 0.0, 0.4089], ["N", 0.1667, 0.3333, 0.4089], ["N", 0.3333, 0.6667, 0.4089], ["N", 0.3333, 0.1667, 0.4089], ["N", 0.5, 0.5, 0.4089], ["N", 0.6667, 0.8333, 0.4089], ["N", 0.5, 0.0, 0.4089], ["N", 0.6667, 0.3333, 0.4089], ["N", 0.8333, 0.6667, 0.4089], ["N", 0.8333, 0.1667, 0.4089], ["Ga", 0.0, 0.5, 0.3681], ["Ga", 0.1667, 0.8333, 0.3681], ["Ga", 0.0, 0.0, 0.3681], ["Ga", 0.1667, 0.3333, 0.3681], ["Ga", 0.3333, 0.6667, 0.3681], ["Ga", 0.3333, 0.1667, 0.3681], ["Ga", 0.5, 0.5, 0.3681], ["Ga", 0.6667, 0.8333, 0.3681], ["Ga", 0.5, 0.0, 0.3681], ["Ga", 0.6667, 0.3333, 0.3681], ["Ga", 0.8333, 0.6667, 0.3681], ["Ga", 0.8333, 0.1667, 0.3681], ["N", 0.1667, 0.6667, 0.3548], ["N", 0.3333, 1.0, 0.3548], ["N", 0.1667, 0.1667, 0.3548], ["N", 0.3333, 0.5, 0.3548], ["N", 0.5, 0.8333, 0.3548], ["N", 0.5, 0.3333, 0.3548], ["N", 0.6667, 0.6667, 0.3548], ["N", 0.8333, 1.0, 0.3548], ["N", 0.6667, 0.1667, 0.3548], ["N", 0.8333, 0.5, 0.3548], ["N", 0.0, 0.8333, 0.3548], ["N", 1.0, 0.3333, 0.3548], ["H", 0.3333, 1.0, 0.3335], ["H", 0.1667, 0.1667, 0.3335], ["H", 0.3333, 0.5, 0.3335], ["H", 0.5, 0.8333, 0.3335], ["H", 0.6667, 0.6667, 0.3335], ["H", 0.6667, 0.1667, 0.3335], ["H", 0.8333, 0.5, 0.3335], ["H", 0.0, 0.8333, 0.3335], ["H", 1.0, 0.3333, 0.3335], ["Ga", 0.9997, 0.5075, 0.997], ["Ga", 0.163, 0.8324, 0.0007], ["Ga", 0.997, 0.9972, 0.9987], ["Ga", 0.1644, 0.3343, 0.9984], ["Ga", 0.3351, 0.6689, 0.9977], ["Ga", 0.3331, 0.1614, 0.0057], ["Ga", 0.5026, 0.4996, 0.0007], ["Ga", 0.6674, 0.8306, 1.0], ["Ga", 0.4934, 0.0005, 0.0003], ["Ga", 0.6702, 0.3306, 0.9984], ["Ga", 0.8327, 0.666, 0.0043], ["Ga", 0.8321, 0.1673, 0.0006], ["N", 0.169, 0.6671, 0.0128], ["N", 0.3263, 0.9944, 0.0158], ["N", 0.1665, 0.1666, 0.0125], ["N", 0.3328, 0.499, 0.0117], ["N", 0.5011, 0.8359, 0.0122], ["N", 0.5014, 0.3289, 0.0126], ["N", 0.6653, 0.6656, 0.0157], ["N", 0.8329, 0.0012, 0.0131], ["N", 0.6643, 0.1628, 0.0135], ["N", 0.8317, 0.4974, 0.0138], ["N", 0.9976, 0.8361, 0.0147], ["N", 0.9985, 0.3384, 0.0121], ["Ga", 0.167, 0.6661, 0.0533], ["Ga", 0.3324, 0.998, 0.0556], ["Ga", 0.1652, 0.1666, 0.0541], ["Ga", 0.333, 0.5003, 0.0532], ["Ga", 0.5001, 0.8334, 0.0533], ["Ga", 0.5021, 0.3341, 0.0542], ["Ga", 0.6666, 0.6671, 0.0552], ["Ga", 0.8331, 0.9999, 0.0538], ["Ga", 0.6665, 0.1661, 0.0539], ["Ga", 0.8337, 0.4988, 0.0541], ["Ga", 0.0003, 0.8346, 0.0547], ["Ga", 0.9998, 0.335, 0.0532], ["N", 0.0, 0.5, 0.0674], ["N", 0.1667, 0.8333, 0.0674], ["N", 0.0, 0.0, 0.0674], ["N", 0.1667, 0.3333, 0.0674], ["N", 0.3333, 0.6667, 0.0674], ["N", 0.3333, 0.1667, 0.0674], ["N", 0.5, 0.5, 0.0674], ["N", 0.6667, 0.8333, 0.0674], ["N", 0.5, 0.0, 0.0674], ["N", 0.6667, 0.3333, 0.0674], ["N", 0.8333, 0.6667, 0.0674], ["N", 0.8333, 0.1667, 0.0674], ["Ga", 0.0, 0.5, 0.1082], ["Ga", 0.1667, 0.8333, 0.1082], ["Ga", 0.0, 0.0, 0.1082], ["Ga", 0.1667, 0.3333, 0.1082], ["Ga", 0.3333, 0.6667, 0.1082], ["Ga", 0.3333, 0.1667, 0.1082], ["Ga", 0.5, 0.5, 0.1082], ["Ga", 0.6667, 0.8333, 0.1082], ["Ga", 0.5, 0.0, 0.1082], ["Ga", 0.6667, 0.3333, 0.1082], ["Ga", 0.8333, 0.6667, 0.1082], ["Ga", 0.8333, 0.1667, 0.1082], ["N", 0.1667, 0.6667, 0.1216], ["N", 0.3333, 1.0, 0.1216], ["N", 0.1667, 0.1667, 0.1216], ["N", 0.3333, 0.5, 0.1216], ["N", 0.5, 0.8333, 0.1216], ["N", 0.5, 0.3333, 0.1216], ["N", 0.6667, 0.6667, 0.1216], ["N", 0.8333, 1.0, 0.1216], ["N", 0.6667, 0.1667, 0.1216], ["N", 0.8333, 0.5, 0.1216], ["N", 0.0, 0.8333, 0.1216], ["N", 1.0, 0.3333, 0.1216], ["Ga", 0.1667, 0.6667, 0.1623], ["Ga", 0.3333, 1.0, 0.1623], ["Ga", 0.1667, 0.1667, 0.1623], ["Ga", 0.3333, 0.5, 0.1623], ["Ga", 0.5, 0.8333, 0.1623], ["Ga", 0.5, 0.3333, 0.1623], ["Ga", 0.6667, 0.6667, 0.1623], ["Ga", 0.8333, 1.0, 0.1623], ["Ga", 0.6667, 0.1667, 0.1623], ["Ga", 0.8333, 0.5, 0.1623], ["Ga", 0.0, 0.8333, 0.1623], ["Ga", 1.0, 0.3333, 0.1623], ["N", 0.0, 0.5, 0.1757], ["N", 0.1667, 0.8333, 0.1757], ["N", 0.0, 0.0, 0.1757], ["N", 0.1667, 0.3333, 0.1757], ["N", 0.3333, 0.6667, 0.1757], ["N", 0.3333, 0.1667, 0.1757], ["N", 0.5, 0.5, 0.1757], ["N", 0.6667, 0.8333, 0.1757], ["N", 0.5, 0.0, 0.1757], ["N", 0.6667, 0.3333, 0.1757], ["N", 0.8333, 0.6667, 0.1757], ["N", 0.8333, 0.1667, 0.1757], ["Ga", 0.0, 0.5, 0.2164], ["Ga", 0.1667, 0.8333, 0.2164], ["Ga", 0.0, 0.0, 0.2164], ["Ga", 0.1667, 0.3333, 0.2164], ["Ga", 0.3333, 0.6667, 0.2164], ["Ga", 0.3333, 0.1667, 0.2164], ["Ga", 0.5, 0.5, 0.2164], ["Ga", 0.6667, 0.8333, 0.2164], ["Ga", 0.5, 0.0, 0.2164], ["Ga", 0.6667, 0.3333, 0.2164], ["Ga", 0.8333, 0.6667, 0.2164], ["Ga", 0.8333, 0.1667, 0.2164], ["N", 0.1667, 0.6667, 0.2298], ["N", 0.3333, 1.0, 0.2298], ["N", 0.1667, 0.1667, 0.2298], ["N", 0.3333, 0.5, 0.2298], ["N", 0.5, 0.8333, 0.2298], ["N", 0.5, 0.3333, 0.2298], ["N", 0.6667, 0.6667, 0.2298], ["N", 0.8333, 1.0, 0.2298], ["N", 0.6667, 0.1667, 0.2298], ["N", 0.8333, 0.5, 0.2298], ["N", 0.0, 0.8333, 0.2298], ["N", 1.0, 0.3333, 0.2298], ["H", 0.3333, 1.0, 0.251], ["H", 0.1667, 0.1667, 0.251], ["H", 0.3333, 0.5, 0.251], ["H", 0.5, 0.8333, 0.251], ["H", 0.6667, 0.6667, 0.251], ["H", 0.6667, 0.1667, 0.251], ["H", 0.8333, 0.5, 0.251], ["H", 0.0, 0.8333, 0.251], ["H", 1.0, 0.3333, 0.251], ["O", 0.0164, 0.5285, 0.62], ["O", 0.42, 0.3984, 0.7122], ["O", 0.0344, 0.5161, 0.8531], ["O", 0.4552, 0.7056, 0.7478], ["O", 0.8592, 0.3297, 0.9162], ["Si", 0.586, 0.2514, 0.6553], ["O", 0.5591, 0.6007, 0.7844], ["O", 0.5909, 0.0071, 0.6171], ["O", 0.1246, 0.8336, 0.9641], ["O", 0.7357, 0.8344, 0.8841], ["O", 0.1023, 0.9582, 0.7159], ["La", 0.5785, 0.9547, 0.879], ["O", 0.2488, 0.1117, 0.6226], ["O", 0.9864, 0.5994, 0.8052], ["Si", 0.8453, 0.2875, 0.6925], ["O", 0.297, 0.4404, 0.7665], ["Si", 0.6151, 0.9216, 0.6409], ["Si", 0.6663, 0.5774, 0.8044], ["Si", 0.4538, 0.0344, 0.934], ["O", 0.0612, 0.2406, 0.8531], ["Si", 0.267, 0.4942, 0.6435], ["O", 0.6399, 0.1472, 0.8102], ["O", 0.3571, 0.0889, 0.8119], ["O", 0.1276, 0.3071, 0.961], ["O", 0.1225, 0.9294, 0.663], ["O", 0.9858, 0.7473, 0.8473], ["O", 0.0407, 0.7065, 0.7013], ["O", 0.2201, 0.7533, 0.8299], ["Si", 0.4826, 0.0745, 0.7971], ["Si", 0.1341, 0.8719, 0.6931], ["O", 0.5415, 0.9956, 0.7087], ["O", 0.6378, 0.8033, 0.6228], ["Si", 0.9131, 0.1108, 0.8443], ["Si", 0.3609, 0.7129, 0.9277], ["O", 0.001, 0.1581, 0.9152], ["O", 0.927, 0.9655, 0.8431], ["Si", 0.9986, 0.6957, 0.9493], ["O", 0.2318, 0.5956, 0.9109], ["O", 0.7124, 0.2613, 0.6741], ["La", 0.9553, 0.8727, 0.7521], ["O", 0.2565, 0.2022, 0.6756], ["O", 0.2042, 0.797, 0.6243], ["O", 0.5236, 0.5333, 0.6212], ["Si", 0.9982, 0.1659, 0.9483], ["Si", 0.76, 0.2386, 0.9404], ["O", 0.6871, 0.7958, 0.9636], ["O", 0.3389, 0.6411, 0.7987], ["O", 0.4458, 0.0529, 0.8683], ["O", 0.953, 0.2699, 0.6716], ["O", 0.7993, 0.7373, 0.8101], ["Si", 0.6153, 0.6932, 0.8976], ["Si", 0.1654, 0.0849, 0.6514], ["La", 0.0559, 0.3952, 0.8937], ["Si", 0.9106, 0.1435, 0.6492], ["O", 0.4367, 0.2883, 0.8709], ["Si", 0.9124, 0.5833, 0.7192], ["O", 0.442, 0.0447, 0.967], ["O", 0.9922, 0.1143, 0.7472], ["O", 0.505, 0.7339, 0.9119], ["La", 0.9889, 0.9296, 0.9012], ["O", 0.5298, 0.3535, 0.6671], ["O", 0.7685, 0.9044, 0.731], ["La", 0.4014, 0.8998, 0.7444], ["O", 0.6232, 0.0997, 0.9269], ["O", 0.8256, 0.1801, 0.7174], ["La", 0.2389, 0.2301, 0.7432], ["O", 0.4935, 0.1109, 0.7646], ["O", 0.7113, 0.3138, 0.9625], ["O", 0.6929, 0.6474, 0.9204], ["La", 0.606, 0.6672, 0.7125], ["Si", 0.8798, 0.5016, 0.7818], ["Si", 0.9399, 0.8404, 0.8283], ["O", 0.2118, 0.0125, 0.7636], ["O", 0.9909, 0.0255, 0.9609], ["Si", 0.781, 0.1805, 0.7933], ["O", 0.9903, 0.734, 0.9178], ["Si", 0.1644, 0.6409, 0.6327], ["O", 0.0624, 0.9184, 0.8047], ["O", 0.5294, 0.5596, 0.8778], ["O", 0.8921, 0.4398, 0.7061], ["Si", 0.8305, 0.0697, 0.7389], ["O", 0.6549, 0.6825, 0.6681], ["O", 0.7334, 0.5024, 0.785], ["O", 0.5593, 0.5122, 0.965], ["O", 0.4628, 0.0896, 0.6615], ["O", 0.8972, 0.1911, 0.6188], ["O", 0.5986, 0.4847, 0.8316], ["O", 0.1834, 0.5634, 0.6606], ["O", 0.6262, 0.2879, 0.6233], ["Si", 0.3689, 0.7749, 0.8197], ["O", 0.1967, 0.0453, 0.88], ["Si", 0.395, 0.3562, 0.6796], ["O", 0.7991, 0.6359, 0.7224], ["Si", 0.2137, 0.0577, 0.7961], ["O", 0.7445, 0.078, 0.7663], ["O", 0.8038, 0.6917, 0.6224], ["Si", 0.4152, 0.5987, 0.7737], ["O", 0.1934, 0.3589, 0.624], ["O", 0.308, 0.6288, 0.6197], ["O", 0.4813, 0.8022, 0.8421], ["O", 0.4821, 0.8573, 0.6623], ["O", 0.363, 0.4758, 0.6665], ["La", 0.1647, 0.375, 0.8142], ["Si", 0.3653, 0.1239, 0.8827], ["O", 0.7572, 0.0123, 0.6585], ["Si", 0.6867, 0.6562, 0.9535], ["O", 0.1988, 0.1943, 0.7944], ["Si", 0.4718, 0.4329, 0.8559], ["O", 0.002, 0.5584, 0.9603], ["O", 0.892, 0.1558, 0.8114], ["O", 0.8405, 0.6719, 0.9644], ["O", 0.2916, 0.8883, 0.695], ["O", 0.0182, 0.0835, 0.6485], ["O", 0.8613, 0.3454, 0.7834], ["O", 0.8488, 0.1705, 0.9596], ["O", 0.3612, 0.6884, 0.9605], ["O", 0.3871, 0.8743, 0.9221], ["Si", 0.6578, 0.6653, 0.6353], ["O", 0.3958, 0.1217, 0.9172], ["Si", 0.0552, 0.649, 0.8367], ["Si", 0.4506, 0.9643, 0.6809], ["O", 0.7912, 0.1021, 0.8622], ["O", 0.4247, 0.9034, 0.7963], ["O", 0.9558, 0.5806, 0.7523], ["O", 0.343, 0.4272, 0.8393]]}, "structure_after_r2scan": {"lattice_angstrom": [[9.567, 5.524, 0.0], [-9.567, 5.524, 0.0], [0.0, 0.0, 47.997]], "sites_fractional": [["Ga", 0.997, 0.4984, 0.583], ["Ga", 0.1745, 0.8295, 0.5876], ["Ga", 0.0007, 0.9991, 0.5801], ["Ga", 0.1649, 0.3363, 0.5856], ["Ga", 0.3327, 0.6606, 0.5808], ["Ga", 0.3262, 0.1615, 0.5883], ["Ga", 0.5014, 0.4997, 0.5838], ["Ga", 0.6627, 0.8286, 0.5822], ["Ga", 0.5099, 0.0018, 0.5845], ["Ga", 0.6598, 0.3265, 0.5859], ["Ga", 0.8307, 0.6649, 0.5857], ["Ga", 0.8344, 0.1696, 0.5842], ["N", 0.1673, 0.6664, 0.5698], ["N", 0.3376, 0.0001, 0.5739], ["N", 0.165, 0.1681, 0.5718], ["N", 0.3341, 0.4952, 0.57], ["N", 0.498, 0.8298, 0.5701], ["N", 0.4924, 0.327, 0.5726], ["N", 0.6683, 0.6668, 0.5696], ["N", 0.832, 0.9973, 0.5716], ["N", 0.6705, 0.1695, 0.5701], ["N", 0.8267, 0.4969, 0.5722], ["N", 0.0056, 0.8321, 0.5734], ["N", 0.0022, 0.3355, 0.5701], ["Ga", 0.1664, 0.6669, 0.53], ["Ga", 0.334, 0.0002, 0.532], ["Ga", 0.1684, 0.169, 0.5306], ["Ga", 0.3335, 0.4988, 0.53], ["Ga", 0.4995, 0.8332, 0.5298], ["Ga", 0.4987, 0.3319, 0.5315], ["Ga", 0.6667, 0.6662, 0.5299], ["Ga", 0.8325, 0.0002, 0.53], ["Ga", 0.6674, 0.1678, 0.5303], ["Ga", 0.8315, 0.4988, 0.5311], ["Ga", 0.001, 0.8314, 0.5309], ["Ga", 0.0011, 0.3342, 0.5303], ["N", 0.0, 0.5, 0.5171], ["N", 0.1667, 0.8333, 0.5171], ["N", 0.0, 0.0, 0.5171], ["N", 0.1667, 0.3333, 0.5171], ["N", 0.3333, 0.6667, 0.5171], ["N", 0.3333, 0.1667, 0.5171], ["N", 0.5, 0.5, 0.5171], ["N", 0.6667, 0.8333, 0.5171], ["N", 0.5, 0.0, 0.5171], ["N", 0.6667, 0.3333, 0.5171], ["N", 0.8333, 0.6667, 0.5171], ["N", 0.8333, 0.1667, 0.5171], ["Ga", 0.0, 0.5, 0.4763], ["Ga", 0.1667, 0.8333, 0.4763], ["Ga", 0.0, 0.0, 0.4763], ["Ga", 0.1667, 0.3333, 0.4763], ["Ga", 0.3333, 0.6667, 0.4763], ["Ga", 0.3333, 0.1667, 0.4763], ["Ga", 0.5, 0.5, 0.4763], ["Ga", 0.6667, 0.8333, 0.4763], ["Ga", 0.5, 0.0, 0.4763], ["Ga", 0.6667, 0.3333, 0.4763], ["Ga", 0.8333, 0.6667, 0.4763], ["Ga", 0.8333, 0.1667, 0.4763], ["N", 0.1667, 0.6667, 0.463], ["N", 0.3333, 1.0, 0.463], ["N", 0.1667, 0.1667, 0.463], ["N", 0.3333, 0.5, 0.463], ["N", 0.5, 0.8333, 0.463], ["N", 0.5, 0.3333, 0.463], ["N", 0.6667, 0.6667, 0.463], ["N", 0.8333, 1.0, 0.463], ["N", 0.6667, 0.1667, 0.463], ["N", 0.8333, 0.5, 0.463], ["N", 0.0, 0.8333, 0.463], ["N", 1.0, 0.3333, 0.463], ["Ga", 0.1667, 0.6667, 0.4222], ["Ga", 0.3333, 1.0, 0.4222], ["Ga", 0.1667, 0.1667, 0.4222], ["Ga", 0.3333, 0.5, 0.4222], ["Ga", 0.5, 0.8333, 0.4222], ["Ga", 0.5, 0.3333, 0.4222], ["Ga", 0.6667, 0.6667, 0.4222], ["Ga", 0.8333, 1.0, 0.4222], ["Ga", 0.6667, 0.1667, 0.4222], ["Ga", 0.8333, 0.5, 0.4222], ["Ga", 0.0, 0.8333, 0.4222], ["Ga", 1.0, 0.3333, 0.4222], ["N", 0.0, 0.5, 0.4089], ["N", 0.1667, 0.8333, 0.4089], ["N", 0.0, 0.0, 0.4089], ["N", 0.1667, 0.3333, 0.4089], ["N", 0.3333, 0.6667, 0.4089], ["N", 0.3333, 0.1667, 0.4089], ["N", 0.5, 0.5, 0.4089], ["N", 0.6667, 0.8333, 0.4089], ["N", 0.5, 0.0, 0.4089], ["N", 0.6667, 0.3333, 0.4089], ["N", 0.8333, 0.6667, 0.4089], ["N", 0.8333, 0.1667, 0.4089], ["Ga", 0.0, 0.5, 0.3681], ["Ga", 0.1667, 0.8333, 0.3681], ["Ga", 0.0, 0.0, 0.3681], ["Ga", 0.1667, 0.3333, 0.3681], ["Ga", 0.3333, 0.6667, 0.3681], ["Ga", 0.3333, 0.1667, 0.3681], ["Ga", 0.5, 0.5, 0.3681], ["Ga", 0.6667, 0.8333, 0.3681], ["Ga", 0.5, 0.0, 0.3681], ["Ga", 0.6667, 0.3333, 0.3681], ["Ga", 0.8333, 0.6667, 0.3681], ["Ga", 0.8333, 0.1667, 0.3681], ["N", 0.1667, 0.6667, 0.3548], ["N", 0.3333, 1.0, 0.3548], ["N", 0.1667, 0.1667, 0.3548], ["N", 0.3333, 0.5, 0.3548], ["N", 0.5, 0.8333, 0.3548], ["N", 0.5, 0.3333, 0.3548], ["N", 0.6667, 0.6667, 0.3548], ["N", 0.8333, 1.0, 0.3548], ["N", 0.6667, 0.1667, 0.3548], ["N", 0.8333, 0.5, 0.3548], ["N", 0.0, 0.8333, 0.3548], ["N", 1.0, 0.3333, 0.3548], ["H", 0.3333, 1.0, 0.3335], ["H", 0.1667, 0.1667, 0.3335], ["H", 0.3333, 0.5, 0.3335], ["H", 0.5, 0.8333, 0.3335], ["H", 0.6667, 0.6667, 0.3335], ["H", 0.6667, 0.1667, 0.3335], ["H", 0.8333, 0.5, 0.3335], ["H", 0.0, 0.8333, 0.3335], ["H", 1.0, 0.3333, 0.3335], ["Ga", 0.0013, 0.5109, 0.9971], ["Ga", 0.165, 0.8348, 0.0007], ["Ga", 0.9995, 0.0001, 0.9986], ["Ga", 0.1667, 0.3372, 0.999], ["Ga", 0.3377, 0.6717, 0.9966], ["Ga", 0.3346, 0.1636, 0.0053], ["Ga", 0.5047, 0.5018, 0.0008], ["Ga", 0.669, 0.8329, 0.9998], ["Ga", 0.4951, 0.0032, 0.9999], ["Ga", 0.6723, 0.3331, 0.9985], ["Ga", 0.8342, 0.6685, 0.0042], ["Ga", 0.8345, 0.1699, 0.0005], ["N", 0.1719, 0.6696, 0.0126], ["N", 0.3288, 0.9968, 0.0156], ["N", 0.1685, 0.1689, 0.0128], ["N", 0.3355, 0.5026, 0.0117], ["N", 0.5026, 0.8381, 0.0118], ["N", 0.5032, 0.3309, 0.0127], ["N", 0.6673, 0.6683, 0.0158], ["N", 0.8348, 0.0034, 0.013], ["N", 0.6663, 0.1647, 0.0134], ["N", 0.8334, 0.5001, 0.0139], ["N", 0.9994, 0.8384, 0.0147], ["N", 0.0, 0.3411, 0.0122], ["Ga", 0.1675, 0.6663, 0.0531], ["Ga", 0.3326, 0.9982, 0.0554], ["Ga", 0.1654, 0.1667, 0.054], ["Ga", 0.3333, 0.501, 0.053], ["Ga", 0.5001, 0.8337, 0.053], ["Ga", 0.5022, 0.3342, 0.0542], ["Ga", 0.6669, 0.6675, 0.0551], ["Ga", 0.8332, 0.0001, 0.0536], ["Ga", 0.6666, 0.1661, 0.0538], ["Ga", 0.8339, 0.4993, 0.054], ["Ga", 0.0004, 0.8349, 0.0546], ["Ga", 0.9998, 0.3354, 0.0532], ["N", 0.0, 0.5, 0.0674], ["N", 0.1667, 0.8333, 0.0674], ["N", 0.0, 0.0, 0.0674], ["N", 0.1667, 0.3333, 0.0674], ["N", 0.3333, 0.6667, 0.0674], ["N", 0.3333, 0.1667, 0.0674], ["N", 0.5, 0.5, 0.0674], ["N", 0.6667, 0.8333, 0.0674], ["N", 0.5, 0.0, 0.0674], ["N", 0.6667, 0.3333, 0.0674], ["N", 0.8333, 0.6667, 0.0674], ["N", 0.8333, 0.1667, 0.0674], ["Ga", 0.0, 0.5, 0.1082], ["Ga", 0.1667, 0.8333, 0.1082], ["Ga", 0.0, 0.0, 0.1082], ["Ga", 0.1667, 0.3333, 0.1082], ["Ga", 0.3333, 0.6667, 0.1082], ["Ga", 0.3333, 0.1667, 0.1082], ["Ga", 0.5, 0.5, 0.1082], ["Ga", 0.6667, 0.8333, 0.1082], ["Ga", 0.5, 0.0, 0.1082], ["Ga", 0.6667, 0.3333, 0.1082], ["Ga", 0.8333, 0.6667, 0.1082], ["Ga", 0.8333, 0.1667, 0.1082], ["N", 0.1667, 0.6667, 0.1216], ["N", 0.3333, 1.0, 0.1216], ["N", 0.1667, 0.1667, 0.1216], ["N", 0.3333, 0.5, 0.1216], ["N", 0.5, 0.8333, 0.1216], ["N", 0.5, 0.3333, 0.1216], ["N", 0.6667, 0.6667, 0.1216], ["N", 0.8333, 1.0, 0.1216], ["N", 0.6667, 0.1667, 0.1216], ["N", 0.8333, 0.5, 0.1216], ["N", 0.0, 0.8333, 0.1216], ["N", 1.0, 0.3333, 0.1216], ["Ga", 0.1667, 0.6667, 0.1623], ["Ga", 0.3333, 1.0, 0.1623], ["Ga", 0.1667, 0.1667, 0.1623], ["Ga", 0.3333, 0.5, 0.1623], ["Ga", 0.5, 0.8333, 0.1623], ["Ga", 0.5, 0.3333, 0.1623], ["Ga", 0.6667, 0.6667, 0.1623], ["Ga", 0.8333, 1.0, 0.1623], ["Ga", 0.6667, 0.1667, 0.1623], ["Ga", 0.8333, 0.5, 0.1623], ["Ga", 0.0, 0.8333, 0.1623], ["Ga", 1.0, 0.3333, 0.1623], ["N", 0.0, 0.5, 0.1757], ["N", 0.1667, 0.8333, 0.1757], ["N", 0.0, 0.0, 0.1757], ["N", 0.1667, 0.3333, 0.1757], ["N", 0.3333, 0.6667, 0.1757], ["N", 0.3333, 0.1667, 0.1757], ["N", 0.5, 0.5, 0.1757], ["N", 0.6667, 0.8333, 0.1757], ["N", 0.5, 0.0, 0.1757], ["N", 0.6667, 0.3333, 0.1757], ["N", 0.8333, 0.6667, 0.1757], ["N", 0.8333, 0.1667, 0.1757], ["Ga", 0.0, 0.5, 0.2164], ["Ga", 0.1667, 0.8333, 0.2164], ["Ga", 0.0, 0.0, 0.2164], ["Ga", 0.1667, 0.3333, 0.2164], ["Ga", 0.3333, 0.6667, 0.2164], ["Ga", 0.3333, 0.1667, 0.2164], ["Ga", 0.5, 0.5, 0.2164], ["Ga", 0.6667, 0.8333, 0.2164], ["Ga", 0.5, 0.0, 0.2164], ["Ga", 0.6667, 0.3333, 0.2164], ["Ga", 0.8333, 0.6667, 0.2164], ["Ga", 0.8333, 0.1667, 0.2164], ["N", 0.1667, 0.6667, 0.2298], ["N", 0.3333, 1.0, 0.2298], ["N", 0.1667, 0.1667, 0.2298], ["N", 0.3333, 0.5, 0.2298], ["N", 0.5, 0.8333, 0.2298], ["N", 0.5, 0.3333, 0.2298], ["N", 0.6667, 0.6667, 0.2298], ["N", 0.8333, 1.0, 0.2298], ["N", 0.6667, 0.1667, 0.2298], ["N", 0.8333, 0.5, 0.2298], ["N", 0.0, 0.8333, 0.2298], ["N", 1.0, 0.3333, 0.2298], ["H", 0.3333, 1.0, 0.251], ["H", 0.1667, 0.1667, 0.251], ["H", 0.3333, 0.5, 0.251], ["H", 0.5, 0.8333, 0.251], ["H", 0.6667, 0.6667, 0.251], ["H", 0.6667, 0.1667, 0.251], ["H", 0.8333, 0.5, 0.251], ["H", 0.0, 0.8333, 0.251], ["H", 1.0, 0.3333, 0.251], ["O", 0.0174, 0.5278, 0.6202], ["O", 0.4323, 0.4102, 0.7114], ["O", 0.0545, 0.5293, 0.8484], ["O", 0.4634, 0.7236, 0.7466], ["O", 0.868, 0.339, 0.9166], ["Si", 0.5774, 0.2384, 0.654], ["O", 0.5785, 0.6209, 0.7817], ["O", 0.5986, 0.0063, 0.6169], ["O", 0.1292, 0.8417, 0.9643], ["O", 0.7566, 0.8522, 0.8867], ["O", 0.1314, 0.8992, 0.7197], ["La", 0.598, 0.9714, 0.879], ["O", 0.2552, 0.1146, 0.6241], ["O", 0.0165, 0.6265, 0.8008], ["Si", 0.8349, 0.2786, 0.6919], ["O", 0.311, 0.4639, 0.767], ["Si", 0.6277, 0.9236, 0.6405], ["Si", 0.6865, 0.5962, 0.8015], ["Si", 0.4621, 0.0411, 0.9333], ["O", 0.081, 0.2546, 0.8531], ["Si", 0.2698, 0.4957, 0.6431], ["O", 0.6599, 0.1714, 0.8071], ["O", 0.38, 0.1152, 0.8094], ["O", 0.1343, 0.3137, 0.9617], ["O", 0.1099, 0.934, 0.6653], ["O", 0.9998, 0.7582, 0.8446], ["O", 0.0113, 0.6742, 0.6906], ["O", 0.2414, 0.7765, 0.8292], ["Si", 0.5022, 0.0954, 0.7941], ["Si", 0.1273, 0.8399, 0.6889], ["O", 0.5122, 0.9899, 0.7077], ["O", 0.6509, 0.8063, 0.6225], ["Si", 0.932, 0.1281, 0.8435], ["Si", 0.3689, 0.7186, 0.9264], ["O", 0.0123, 0.1699, 0.9153], ["O", 0.94, 0.979, 0.8417], ["Si", 0.0021, 0.7047, 0.9493], ["O", 0.2368, 0.6015, 0.9101], ["O", 0.7059, 0.2476, 0.6718], ["La", 0.9705, 0.8775, 0.7519], ["O", 0.2566, 0.2049, 0.6772], ["O", 0.2008, 0.796, 0.6249], ["O", 0.5264, 0.5353, 0.621], ["Si", 0.0059, 0.1744, 0.9484], ["Si", 0.7685, 0.2461, 0.9406], ["O", 0.6876, 0.7977, 0.9634], ["O", 0.3614, 0.6645, 0.7989], ["O", 0.4679, 0.0713, 0.8676], ["O", 0.9549, 0.2757, 0.672], ["O", 0.8201, 0.7573, 0.8072], ["Si", 0.6311, 0.7052, 0.897], ["Si", 0.1678, 0.0899, 0.6524], ["La", 0.0595, 0.4029, 0.8917], ["Si", 0.9163, 0.1533, 0.6489], ["O", 0.4612, 0.3082, 0.87], ["Si", 0.9064, 0.5802, 0.7159], ["O", 0.446, 0.0478, 0.9664], ["O", 0.0082, 0.1211, 0.7423], ["O", 0.5117, 0.7376, 0.9101], ["La", 0.0096, 0.949, 0.9003], ["O", 0.5258, 0.3431, 0.6664], ["O", 0.7809, 0.906, 0.7322], ["La", 0.3699, 0.9108, 0.7432], ["O", 0.6325, 0.1062, 0.9273], ["O", 0.813, 0.1631, 0.7151], ["La", 0.253, 0.2605, 0.7441], ["O", 0.5064, 0.1237, 0.7614], ["O", 0.7186, 0.3187, 0.9629], ["O", 0.6922, 0.6451, 0.9204], ["La", 0.6116, 0.6797, 0.7132], ["Si", 0.9041, 0.523, 0.7784], ["Si", 0.9583, 0.8576, 0.8265], ["O", 0.2277, 0.0425, 0.7623], ["O", 0.9958, 0.0326, 0.961], ["Si", 0.8043, 0.203, 0.7918], ["O", 0.995, 0.7463, 0.918], ["Si", 0.1642, 0.6403, 0.6332], ["O", 0.0848, 0.9393, 0.8039], ["O", 0.5628, 0.5835, 0.8742], ["O", 0.8665, 0.4223, 0.7076], ["Si", 0.8424, 0.0731, 0.7378], ["O", 0.6577, 0.6813, 0.668], ["O", 0.7585, 0.5255, 0.7821], ["O", 0.5643, 0.5148, 0.9654], ["O", 0.4538, 0.076, 0.6592], ["O", 0.8942, 0.2025, 0.6193], ["O", 0.6187, 0.4997, 0.8283], ["O", 0.1853, 0.5615, 0.6605], ["O", 0.6137, 0.2765, 0.622], ["Si", 0.3913, 0.801, 0.8186], ["O", 0.2179, 0.0645, 0.8784], ["Si", 0.3996, 0.3587, 0.6794], ["O", 0.8046, 0.6444, 0.7219], ["Si", 0.2325, 0.0834, 0.7953], ["O", 0.7755, 0.0964, 0.7663], ["O", 0.8066, 0.6844, 0.6226], ["Si", 0.4324, 0.6229, 0.7731], ["O", 0.1957, 0.3616, 0.6233], ["O", 0.3097, 0.6317, 0.6198], ["O", 0.5055, 0.8306, 0.8408], ["O", 0.4963, 0.8534, 0.6617], ["O", 0.366, 0.4752, 0.6655], ["La", 0.1838, 0.4018, 0.8153], ["Si", 0.3864, 0.1421, 0.8814], ["O", 0.7679, 0.0159, 0.6583], ["Si", 0.6891, 0.6591, 0.9532], ["O", 0.2119, 0.2165, 0.7946], ["Si", 0.4969, 0.4507, 0.8537], ["O", 0.0048, 0.5675, 0.9608], ["O", 0.9129, 0.1824, 0.8117], ["O", 0.8441, 0.6789, 0.9645], ["O", 0.2746, 0.8419, 0.6846], ["O", 0.0268, 0.0975, 0.6465], ["O", 0.8854, 0.3672, 0.7811], ["O", 0.8561, 0.1776, 0.9596], ["O", 0.3677, 0.6926, 0.9594], ["O", 0.3967, 0.8812, 0.9212], ["Si", 0.6628, 0.6643, 0.6354], ["O", 0.4103, 0.133, 0.9162], ["Si", 0.0758, 0.6668, 0.8333], ["Si", 0.44, 0.9473, 0.6779], ["O", 0.8136, 0.1205, 0.8627], ["O", 0.4403, 0.924, 0.7944], ["O", 0.9747, 0.5968, 0.748], ["O", 0.3656, 0.4457, 0.8385]]}, "definitions": "The barrier for holes is the channel's valence edge less the insulator's, and that for electrons is the insulator's conduction edge less the channel's. By our own rule, the glass's valence edge passes over one filled level for every 20 anions, which in oxides usually puts it 0.2 to 0.7 eV under the highest, and with nitrogen can put it further. Its conduction edge passes over up to as many empty levels that are spread over fewer than ten atoms.", "run_times": ["r²SCAN and HSE06 on the channel's crystal (4 atoms): 11 s on 16 vCPUs (Intel Xeon).", "melt, quench and vibrations of the glass with PET-MAD, 6 runs (116 atoms): 2,178 to 2,872 s each on 4 vCPUs (AMD EPYC).", "r²SCAN relaxation of the glass in the DFT code, 6 runs (116 atoms): 149 to 492 s each on 16 vCPUs (AMD EPYC).", "levels of the glass in the DFT code, once with HSE06 and twice with dielectric-dependent PBE0, 6 runs (116 atoms): 288 to 485 s each on 16 vCPUs (AMD EPYC, Intel Xeon).", "melt and quench of the insulator on the channel with PET-MAD, 10 runs (293 atoms): 665 to 2,904 s each on 16 vCPUs (AMD EPYC, Intel Xeon).", "r²SCAN relaxation of the stack in the DFT code, 10 runs (383 atoms): 423 to 1,124 s each on 16 vCPUs (Intel Xeon)."]}